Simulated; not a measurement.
{"formula": "FeIrAl2", "space_group": "Fm-3m", "property": "relaxed structure and formation energy", "method": {"name": "r²SCAN", "program": "our DFT code", "known_error": "On magnetic metals in our tests, it missed measured formation enthalpies by 0.08 eV per atom and volumes by 2% on average. Its competing phases and elements may have used any of our builds. Put on one zero, their energies agreed within 0.13 meV per atom in nine of ten, but about one magnetic run in fifty ended in another state."}, "notes": ["A learned potential took the relaxation's first steps, and DFT finished it. No distortion of lower symmetry was looked for, except any that an order of spins or orbitals brings, so the crystal may be unstable against one.", "The values with spin–orbit coupling rest on a further run, with no atom moved and the spins started along c. All the others leave it out. In our tests on six compounds, our DFT code and VASP differed by 0.01 eV per atom on average in the coupling's effect on the formation energy.", "The hull is built from a list of measured and predicted phases of these elements, in the same method. Most of those were relaxed by a learned potential and then loosely by DFT, which in a few left the potential's cell as it was.", "In our tests the cohesive energies of 22 transition metals missed by 0.4 eV per atom on average, and a compound carries its elements' errors in proportion.", "The states at the Fermi level are averaged over about 0.1 eV.", "The formation energy is relative to ferromagnetic bcc Fe, fcc Ir and fcc Al.", "Our list of phases has no other structure of this formula, so none was compared.", "The relaxed crystal is itself among the listed phases, one from the Materials Project.", "r²SCAN puts the magnetic metals Cr, Fe and Co too low in energy beside many of their compounds, so one that has been made can seem unstable, most of all where that element is among its competing phases. In our tests, the formation energies of CoSb, Co₂P, Zr₂Co, HfCo₂, FeGe, FeSi and Cr₃Si lay about 0.1 to 0.2 eV per atom above measured ones, but those of Pt's alloys with Cr or Fe (CrPt₃, FePt, FePt₃ and Fe₃Pt) lay about as far below.", "r²SCAN can give a metal moments that are too large, or that the real one lacks, and can choose the wrong order."], "structure": {"cell": {"a": 5.88}, "sites": [["Fe", "4a", 0, 0, 0], ["Ir", "4b", 0.5, 0.5, 0.5], ["Al", "8c", 0.25, 0.25, 0.25]], "relaxed_in": "r²SCAN", "before_relaxation": {"source": "a calculated one from the Open Quantum Materials Database", "space_group": "Fm-3m", "cell": {"a": 5.895}, "sites": [["Fe", "4a", 0, 0, 0], ["Ir", "4b", 0.5, 0.5, 0.5], ["Al", "8c", 0.25, 0.25, 0.25]]}}, "values": {"formation_energy_eV_per_atom": -0.64, "energy_above_hull_meV_per_atom": 40, "cohesive_energy_eV_per_atom": 5.38, "band_gap_eV": 0.0, "states_at_fermi_level_per_eV_per_atom": 0.57, "unenhanced_sommerfeld_coefficient_mJ_per_K2_per_mol_of_atoms": 1.35, "density_g_per_cm3": 9.87, "volume_Å3_per_atom": 12.71, "magnetic_order": "antiferromagnetic", "kind_of_order_is_decided_in_this_method": true, "net_moment_μB_per_formula_unit": 0.0, "formation_energy_with_spin_orbit_eV_per_atom": -0.63, "band_gap_with_spin_orbit_eV": 0.0, "states_at_fermi_level_with_spin_orbit_per_eV_per_atom": 0.62, "dimensions_of_bonding": 3, "is_polar": false, "nearest_neighbours_Å": {"Fe–Al": 2.55, "Ir–Al": 2.55}, "neighbours": {"Fe": "8 Al at 2.55 Å and 6 Ir at 2.94 Å", "Ir": "8 Al at 2.55 Å and 6 Fe at 2.94 Å", "Al": "4 Fe at 2.55 Å, 4 Ir at 2.55 Å and 6 Al at 2.94 Å"}, "lowest_mixture_of_other_formulas": [{"formula": "Fe2Al", "space_group": "P-3m1", "share_of_atoms": 0.333, "formation_energy_eV_per_atom": -0.227, "structure_is_from": "Alexandria"}, {"formula": "IrAl2", "space_group": "Cmcm", "share_of_atoms": 0.333, "formation_energy_eV_per_atom": -0.881, "structure_is_by_analogy": true}, {"formula": "FeIr5Al6", "space_group": "Cmmm", "share_of_atoms": 0.333, "formation_energy_eV_per_atom": -0.933, "structure_is_from": "Alexandria"}], "energy_above_that_mixture_meV_per_atom": 40}, "run_times": {"relaxation_and_ground_state": ["The learned potential PET-OMat, first guess at the structure, which DFT may not use (4 atoms): 11 s on 4 vCPUs (AMD EPYC).", "Our DFT code, r²SCAN single point, 12 runs: from 4 s (4 atoms, 1,024 k-points, light settings) to 28 s (8 atoms, 864 k-points, spin-polarised) on 4 vCPUs (AMD EPYC), summing to 2.2 min.", "Our DFT code, r²SCAN relaxation, 5 runs (4 atoms): from 4 s (9×9×9 k-mesh, 5 steps) to 13 s (16×16×16 k-mesh, 4 steps) on 4 vCPUs (AMD EPYC), summing to 48 s.", "Our DFT code, r²SCAN relaxation, 10 runs (spin-polarised): from 5 s (8 atoms, 360 k-points, 2 steps) to 13 s (8 atoms, 864 k-points, 5 steps) on 16 vCPUs (AMD EPYC), summing to 86 s.", "Our DFT code, r²SCAN single point, 7 runs (spin-polarised, light settings): from 5 s (4 atoms, 9×9×9 k-mesh) to 84 s (8 atoms, 512 k-points) on 4 vCPUs (AMD EPYC), summing to 2.4 min.", "Our DFT code, r²SCAN single point (16 atoms, 256 k-points, spin-polarised, light settings): 27 s on 16 vCPUs (AMD EPYC).", "Our DFT code, r²SCAN relaxation (8 atoms, 392 k-points, spin-polarised, 4 steps): 23 s on 16 vCPUs (AMD EPYC).", "Our DFT code, r²SCAN single point with band energies (8 atoms, 864 k-points, bands at 213 k-points, spin-polarised): 15 s on 16 vCPUs (AMD EPYC).", "Our DFT code, r²SCAN single point with density of states (8 atoms, 196 k-points, 1,568-point k-mesh for the density of states, spin-polarised): 7 s on 16 vCPUs (AMD EPYC).", "Our DFT code, r²SCAN+SOC single point with density of states (8 atoms, 196 k-points, 1,568-point k-mesh for the density of states): 43 s on 16 vCPUs (AMD EPYC).", "Together these used 76 vCPU-minutes."]}}